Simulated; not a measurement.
{"material": "amorphous Al₇₅Mg₂₅ oxynitride with 10% N", "family": "silicate glasses and oxynitrides", "design": {"base": "Al", "second": "Mg", "second_percent": 25, "third": null, "third_percent": 0, "fourth": null, "fourth_percent": 0, "nitrogen": 10}, "nominal_atomic_percent": {"Al": 32.47, "Mg": 10.82, "N": 5.67, "O": 51.03}, "method": "The learned potential PET-MAD-S 1.6 cooled 6 melts of about 97 atoms (starting temperature 3100 to 3600 K) at 69 to 80 K/ps, with its pressure corrected to DFT's, to 45% of their starting temperature, and then to 300 K in a few ps. r²SCAN+rVV10 then relaxed each glass's atoms and volume at 0 K. Springs kept the hot anions from pairing. So fast a quench leaves more disorder than a real glass has, and the composition may really crystallise or unmix. VASP then calculated the cells in r²SCAN+rVV10 at one k-point, without spin. A cell counts as relaxed if no force is over 0.15 eV/Å. A learned potential proposes how the ions follow a strain or a field, and directions in which it slides are pinned. That can leave one cell's modulus a fifth too high. The moduli are Voigt's averages, an upper bound. Neighbours are counted within 1.32 times the cation's usual distance to its three nearest anions, and their means are over the cations. The mean bond length averages each kind of bond's median. The formation energy is from the elements' crystals and molecules, whose runs had their own cutoff and k-meshes, with no correction. The electrons' responses are plain r²SCAN's. The spectrum is of independent electrons on a finer mesh, with the empty bands raised by HSE06's shift. Tauc's line is fitted where α is 30,000 to 200,000 per cm, and no gap is given where it ends well below the cells' lowest transitions. The index is at 633 nm, from ε∞ in a finite field, with that spectrum's dispersion.", "check_against_measurements": {"summary": "Against measurements on dense films and bulk glasses of oxides and oxynitrides, this method's mean error, and its root-mean-square error in a change, were: density 1% low and 5% (45 cases); Young's modulus 18% low and 21% (29 cases); index 1% high and 3% (34 cases); dielectric constant κ 3% low and 37% (76 cases); Tauc gap 13% low and 23% (31 cases, and 1 with no value). Over amorphous materials of all sorts, they were 1% high and 2% for 50 bond lengths, and 1% high and 13% for 53 coordination numbers. No formation energy or thermal conductivity was compared.", "properties": {"density": {"bar": "met", "least_change_taken_as_resolved": "12%"}, "Young's modulus": {"bar": "missed, with an error in a change of 21% (23% among films), against a bar of 11% and 64% for predicting no change", "least_change_taken_as_resolved": "26%"}, "refractive index": {"bar": "missed, with an error in a change of 4.1% among films, against a bar of 3.5% and 19% for predicting no change", "least_change_taken_as_resolved": "7%"}, "dielectric constant κ": {"bar": "missed, with an error in a change of 37% (45% among films), against a bar of 15% and 90% for predicting no change", "least_change_taken_as_resolved": "45%"}, "Tauc gap": {"bar": "missed, with an error in a change of 23%, against a bar of 9% and 39% for predicting no change", "least_change_taken_as_resolved": "26%"}, "mean bond length": {"bar": "missed, with an error in a change of 2.7% among films, against a bar of 2% and 22% for predicting no change", "least_change_taken_as_resolved": "4%"}, "mean coordination number": {"bar": "missed, with an error in a change of 13% (15% among films), against a bar of 10% and 69% for predicting no change", "least_change_taken_as_resolved": "17%"}}}, "density_g_per_cm3": {"mean": 3.072, "standard_error": 0.013, "cells": 6}, "youngs_modulus_gpa": {"mean": 149.307, "standard_error": 6.989, "cells": 6}, "refractive_index": {"mean": 1.714, "standard_error": 0.004, "cells": 4}, "static_dielectric_constant": {"mean": 9.515, "standard_error": 0.141, "cells": 4}, "tauc_gap_ev": {"mean": 4.705, "standard_error": 0.015, "cells": 4}, "mean_coordination": {"mean": 4.492, "standard_error": 0.059, "cells": 6}, "mean_bond_length_angstrom": {"mean": 1.869, "standard_error": 0.002, "cells": 6}, "formation_energy_ev_per_atom": {"mean": -2.945, "standard_error": 0.009, "cells": 6}, "reuss_lower_bound_on_youngs_modulus_gpa": 134.645, "neighbours": {"Al": {"N": {"number": 0.561, "median_distance_angstrom": 1.85}, "O": {"number": 3.804, "median_distance_angstrom": 1.801}}, "Mg": {"N": {"number": 0.429, "median_distance_angstrom": 2.125}, "O": {"number": 4.444, "median_distance_angstrom": 2.026}}, "N": {"Al": {"number": 3.212, "median_distance_angstrom": 1.85}, "Mg": {"number": 0.818, "median_distance_angstrom": 2.125}}, "O": {"Al": {"number": 2.421, "median_distance_angstrom": 1.801}, "Mg": {"number": 0.943, "median_distance_angstrom": 2.026}}}, "spectrum": {"note": "Near and below the gap it includes the defect states that so fast a quench leaves.", "photon_energy_ev": [3.7, 4.2, 4.7, 5.2, 5.7, 6.2, 6.7, 7.2, 7.7], "epsilon_2": [0.0, 0.002, 0.009, 0.1, 0.193, 0.403, 0.542, 0.838, 1.012]}, "notes_on_the_results": {"remarks": ["HSE06's highest filled and lowest empty levels at Γ, which may be a defect's, lie 4.82, 4.19, 4.48, 4.61 eV apart in the cells. It puts the six levels on each side of the gap 1.01 eV further apart, on average, than r²SCAN does.", "Tauc's line is fitted to the cells' mean r²SCAN spectrum of independent electrons, raised by that much, where α is 30,000 to 200,000 cm⁻¹. α first reaches 10,000 cm⁻¹ at 5.10 eV and 100,000 cm⁻¹ at 6.75 eV.", "The cells' own indices are 1.721, 1.720, 1.711, 1.702, and those cells' mean density is 3.068 g/cm³."]}, "run_times": ["melt and quench on the learned potential PET-MAD-S 1.6 (with VASP's single points, to correct its pressure), 6 runs (95 to 99 atoms): 6,005 to 6,644 s each on 4 vCPUs (AMD EPYC).", "r²SCAN+rVV10 relaxation in VASP, 6 runs (95 to 99 atoms): 159 to 301 s each on 16 vCPUs (AMD EPYC, Intel Xeon).", "r²SCAN response to a field in VASP, 4 runs (95 to 99 atoms): 329 to 717 s each on 16 vCPUs (AMD EPYC, Intel Xeon).", "r²SCAN+rVV10 force constants in VASP, 4 runs (95 to 99 atoms): 362 to 778 s each on 16 vCPUs (AMD EPYC).", "r²SCAN+rVV10 elastic constants in VASP, 6 runs (95 to 99 atoms): 520 to 1,151 s each on 16 vCPUs (AMD EPYC, Intel Xeon).", "HSE06 levels in VASP, 4 runs (95 to 99 atoms): 70 to 164 s each on 16 vCPUs (AMD EPYC, Intel Xeon).", "r²SCAN optical spectrum in VASP, 4 runs (95 to 99 atoms): 358 to 478 s each on 16 vCPUs (AMD EPYC, Intel Xeon)."]}